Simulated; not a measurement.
{"formula": "BaTe", "space_group": "Fm-3m", "property": "relaxed structure and ground state", "method": {"name": "PBE", "program": "VASP 6.6.1", "in_general": "The crystal is relaxed with density functional theory in VASP, a plane-wave PAW code, using PBE, a GGA functional, with spin. DFT starts from a learned potential's guess (PET-MAD or PET-OMat) where that lies near the starting structure, and from the starting structure too where the guess goes far. A few collinear magnetic orders are tried wherever a moment survives, and the relaxation keeps the starting symmetry unless such an order lowers it. All this is at 0 K, for perfectly ordered crystals, without zero-point energy, spin–orbit coupling, a Hubbard U or long-range dispersion forces. VASP gives the energies, forces and stresses, and our own optimiser moves the atoms and the cell, with the stress corrected for the finite cutoff.", "caveats": ["Spin–orbit coupling, which is left out, may narrow this gap. In our tests on 257 tellurides, pooled over methods from PBE and r²SCAN to hybrids and G₀W₀, it took 0.2 eV off the gap in the median, and up to 0.6."]}, "values": {"volume_Å3_per_atom": 44.09, "density_g_per_cm3": 4.99, "formation_energy_eV_per_atom": -1.817, "band_gap_eV": 1.65, "least_direct_gap_eV": 2.0, "magnetic_order": "none"}, "structure": {"cell": {"a": 7.066}, "sites": [["Ba", "4a", 0, 0, 0], ["Te", "4b", 0.5, 0.5, 0.5]], "relaxed_in": "PBE", "starting_structure": "a measured one from the Crystallography Open Database", "before_relaxation": {"space_group": "Fm-3m", "cell": {"a": 6.986}, "sites": [["Ba", "4a", 0, 0, 0], ["Te", "4b", 0.5, 0.5, 0.5]]}}, "measured": ["Measured at an unlisted temperature: a = 6.986 Å (Wyckoff, Crystal Structures, volume 1, 1963; COD 9008602). The relaxed volume is 3.5% larger."], "notes_on_the_results": {"notes": ["Relaxed BaTe: space group Fm-3m, 2 atoms in the primitive cell, 44.09 Å³ per atom, 4.99 g/cm³", "Neighbours: Ba has 6 Te at 3.53 Å [BaTe₆ octahedron]. Te has 6 Ba at 3.53 Å.", "Formation energy: −1.817 eV per atom, from bcc Ba (space group Im-3m) and trigonal Te (space group P3_121).", "Magnetism: no moments survive from a start with parallel spins.", "Band gap (PBE): 1.65 eV, indirect, from Γ to X. The least direct gap is 2.00 eV, at X. Spin–orbit coupling, which is left out, may narrow this gap. In our tests on 257 tellurides, pooled over methods from PBE and r²SCAN to hybrids and G₀W₀, it took 0.2 eV off the gap in the median, and up to 0.6."]}, "run_times": {"this_calculation": ["VASP, PBE single point (2 atoms, 4×4×4 k-mesh, spin-polarised, light settings): 8 s on 16 vCPUs (Intel Xeon).", "The learned potential PET-OMat, finite-difference Hessian to precondition DFT's relaxation, 2 runs (2 atoms): 6 to 7 s each on 4 vCPUs (AMD EPYC).", "VASP, PBE relaxation, 2 runs (2 atoms, 3 steps): 18 s (6×6×6 k-mesh) and 21 s (4×4×4 k-mesh) on 16 vCPUs.", "VASP, PBE single point with band energies (2 atoms, 5×5×5 k-mesh, bands at 65 k-points): 14 s on 16 vCPUs (Intel Xeon).", "Together these used 17 vCPU-minutes."]}}